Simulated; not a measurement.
{"film": "amorphous In–Ga oxide (In:Ga = 1:5)", "defect": "one added O", "series": "Added O atoms in amorphous In–Ga oxide (In:Ga = 1:5), from site to site", "method": "Plane-wave PAW DFT in our DFT code, at the one k-point (¼, ¼, ¼) and at the film's own fixed lattice. r²SCAN found the structures, with the middle of a smooth cutoff at 330 eV in the searches and then at 540 eV. HSE06, DD-PBE0 and HISS are single points at those structures, at 510 eV. DD-PBE0 has 1/ε∞ = 0.298 of exact exchange, by the film's calculated ε∞, and HISS is a double range-separated hybrid. An even number of electrons was relaxed without spin, and then tested for a lower magnetic state in r²SCAN, but in the hybrids only at a peroxide's saddles with a narrow gap. \"HSE06, relaxed\" is no single point, but has each structure converged again in HSE06. At each charge DFT relaxed starting structures about the site. Where a first round of those gave a form of the wanted sort, with an even number of electrons, a learned potential proposed more. The lowest form of that sort was taken, which needn't be the lowest in the cell. Where hops were searched, it then settled, step by step, into any lower minimum that it reaches with its charge kept, either over less than 0.2 eV or, if that minimum is no hop away, by a way no higher than its lowest hop. The film wasn't annealed about it. At −2 the added O is an oxide ion like the rest, and is taken to be the one that is left over when all O are matched to the perfect film's sites by the least movement. At 0 two O are bonded, as a peroxide. The first starts lay within about 3.5 Å of the chosen O, and were followed wherever they relaxed to. The charge −1, which has one hole within 4.2 Å of the added O, was searched from their forms. A single hole counts as trapped if two atoms have at least 0.45 of its spin in r²SCAN, by Hirshfeld's moments. r²SCAN tends to spread a hole, and to distort the film too little about it. It may find none where a hybrid would, and the hybrids' single points may bind one too weakly. That, or a missed form, would make the correlation energy U too low. So a hole was also relaxed in HSE06 directly, with the metals pushed back from one O near the defect, and the spin set there. It began from r²SCAN's lowest minimum, or from the form with no hole, and r²SCAN's starts may include its result. In \"HSE06, relaxed\", levels and comparisons between sites take the lower of the two forms, unless that hole went over 4.2 Å away. Where it's over 0.1 eV the lower, those comparisons leave out the other methods' values that involve this charge, as a film's means always do. They leave out those values in every method where HSE06's hole didn't stay at the defect, and r²SCAN's lies over 0.2 eV above one that spread or went elsewhere. A formation energy has the Fermi level at the same method's conduction edge, counts O from ½O₂ at rest, and has Kumagai and Oba's correction for a charge's images. A level (q/q′) is the Fermi level at which those charges' lowest forms tie. Unless they say otherwise, levels are counted from the same method's conduction edge in the perfect cell, with its atoms at rest, so a positive one is in the band. The valence edge is that cell's highest filled level, and a level under it means that the holes would rather be in the band. Two charges' forms may lie at different places, and what is calculated from both then includes the energy of that move. The edges are from a 2×2×2 mesh through Γ. Electrons that spread over more than a quarter of the atoms are the band's, and give no value. Atoms' charges and spins, lengths and harmonic wavenumbers are r²SCAN's, the last with all but the defect's own atoms held. A free energy adds the ideal gases, those atoms' modes and an O₂'s spin states, less the chosen O's three modes for each O of the film that those atoms include or replace, and no other change in the film's vibrations or edges. To see whether the glass itself had relaxed, each of r²SCAN's forms was undone and relaxed, which can miss a gain. A form one hop away wasn't, and may include one. It's the end of a hop that was recorded, and others may end lower. In, Ga and Zn count as bonded to O, F or N within 2.65, 2.35 and 2.5 Å, and to Cl within 0.35 more. Two anions are bonded within 2.1 Å, or 2.3 with Cl. A metal's count of O leaves out an added O₂. Its bond to O is broken or made if it passes that length by 0.15 Å on both sides. Coordinates are in Å from the middle of the defect's anions, or from the O that has most of a lone hole, as are a form's distances to the chosen site and to other forms. The film's change leaves out any atom that is added or taken out, with its bonds.", "film's_making": "The film is modelled by 8 cubic, periodic and stoichiometric cells of 180 atoms, with no surface and no hydrogen of their own. A learned potential cooled each from a melt, at 10 K/ps from 1,900 to 700 K, at no pressure. r²SCAN relaxed the cells to zero pressure, though a cube keeps a shear stress of about 1 GPa, and aged them: it put a vacancy (neutral, and +2) or a proton at each O, or a hydride beside each metal atom, relaxed, undid that and relaxed again, and kept any form that was over 0.04 eV lower with no O–O or metal–metal bond. A wider search can still find lower ones. A sputtered or ALD film isn't made so, and its structure may differ.", "known_errors": "At 30 sites of ten such defects in three compositions, r²SCAN's search was repeated with up to twice the starts and other random shakes. Of their 55 forms, 51 kept their energy within 0.05 eV. The other four differed by 0.3 to 0.5 eV (20 to 35% of r²SCAN's mean gap), two each way, so a search can miss a lower form. In cells four times as large, relaxed again in r²SCAN at the lower cutoff and with no new search, 55 formation energies moved by 0.13 eV, and 39 levels by 0.12 (root mean squares; both about 9% of that gap). Those of charged added O, of two holes and of two trapped electrons moved by up to 0.5. At the same structures, 16 r²SCAN levels differed in VASP by 0.04 eV, and 47 formation energies by 0.08 (root mean squares; 3 and 6% of that gap). From each method's conduction edge, 27 two-electron levels of added O, and of N, F or Cl in an O's place, lay on average 0.60 eV higher in r²SCAN than in the RPA with G₀W₀'s edge, and 0.42 higher in HSE06 (20 and 14% of G₀W₀'s gap). DD-PBE0's and HISS's differed from the RPA's by 2 and 4% of it (root mean squares).", "lab_check": "No energy or level of this defect in an amorphous film was compared with a measurement, so those and their trends with composition are unchecked. We found no sound measured energy of a peroxide of In, Ga or Zn. In crystals, the enthalpies of making Li₂O₂, SrO₂ and BaO₂ from their metals' oxides and O₂ were compared with measured ones, at 298 K and with r²SCAN's harmonic modes. HSE06's were too high by 0.29 eV for each added O (a root mean square; 49% of their size), which misses our bar of 0.2 eV, DD-PBE0's by 49%, HISS's by 41% and r²SCAN's by 27%. HSE06's changes between metals were off by 17% of the measured changes, within our bar of 50%. HSE06's gap of amorphous InGaZnO₄ is 21% under measured ones, and DD-PBE0's and HISS's are 8 to 9% over.", "cell": {"atoms": "In12 Ga60 O108", "side_Å": 13.13, "film's_density_g/cm³": 5.5}, "site": "cell 6, site 141, an O that was chosen at random, apart from its cell's others", "cell's_gap_eV": {"r²SCAN": 1.68, "HSE06": 2.79, "DD-PBE0": 3.98, "HISS": 3.78, "HSE06, relaxed": 2.84}, "calculated_static_permittivity_in_the_correction": 11.8, "charges": [{"charge": "0", "starting_structures": "48", "it_is": "a peroxide ion", "bonds": ["O–O at 1.478 Å"], "its_anions": [{"atom": "O", "its_metals_(and_how_many_O_each_has)": "Ga at 1.88 Å (4 O), Ga at 1.96 Å (5 O)", "Bader_charge_e": -0.75}, {"atom": "O", "its_metals_(and_how_many_O_each_has)": "Ga at 1.87 Å (4 O)", "Bader_charge_e": -0.65}], "from_the_chosen_site_Å": 2.98, "film's_change": {"furthest_move": "O by 0.76 Å", "move_over_0.5_Å": "3 O", "bonds_broken": "1 In–O and 1 Ga–O", "bonds_made": "1 In–O and 1 Ga–O"}, "atoms_within_3.5_Å_xyz": "O 0.72 0.09 -0.13; O -0.72 -0.09 0.13; Ga 0.85 1.90 -0.62; Ga -1.35 -1.43 -1.02; Ga 1.84 -0.63 1.31; O 0.43 0.27 2.56; O 1.07 -2.30 1.47; O -0.22 2.17 -2.07; Ga 0.00 2.05 2.38; O 0.73 2.93 0.89; O 3.17 -0.55 -0.16; O -1.71 -2.79 0.15; O -3.17 0.40 0.75; In -0.91 -2.40 2.11; O -0.64 -2.03 -2.56; O 1.63 -0.11 -2.92; O -2.87 -0.56 -1.73", "its_own_atoms'_wavenumbers_cm⁻¹": [888, 591, 520, 372, 271, 210], "formation_energy_eV": {"r²SCAN": 1.1, "HSE06": 1.24, "DD-PBE0": 1.19, "HISS": 1.09, "HSE06, relaxed": 1.19}, "to_add_for_a_free_energy_eV": {"against": "0.2 bar of O₂"}}, {"charge": "−1", "starting_structures": "9, of which 7 trapped their charge on other atoms", "its_anions": [{"atom": "O", "its_metals_(and_how_many_O_each_has)": "Ga at 2.08 Å (5 O), Ga at 2.11 Å (5 O)", "Bader_charge_e": -0.86, "spin": 0.75}], "atoms_with_at_least_0.1_of_the_hole's_spin": [{"atom": "O", "its_metals_(and_how_many_O_each_has)": "Ga at 2.08 Å (5 O), Ga at 2.11 Å (5 O)", "Bader_charge_e": -0.86, "spin": 0.75, "is_the_defect's_own_atom": true}, {"atom": "O", "its_metals_(and_how_many_O_each_has)": "Ga at 1.86 Å (5 O), Ga at 1.89 Å (4 O), Ga at 1.92 Å (5 O)", "Bader_charge_e": -1.25, "spin": 0.11, "from_the_first_Å": 2.4, "is_the_defect's_own_atom": false}, {"atom": "O", "its_metals_(and_how_many_O_each_has)": "Ga at 1.88 Å (4 O), Ga at 1.90 Å (5 O), Ga at 2.01 Å (5 O)", "Bader_charge_e": -1.27, "spin": 0.1, "from_the_first_Å": 2.41, "is_the_defect's_own_atom": false}], "from_the_chosen_site_Å": 4.58, "film's_change": {"furthest_move": "O by 0.87 Å", "move_over_0.5_Å": "1 O and 1 Ga", "bonds_made": "1 Ga–O"}, "atoms_within_3.5_Å_xyz": "O 0.00 0.00 0.00; Ga -1.52 -1.12 -0.86; Ga 1.57 1.10 -0.87; O -1.34 1.21 1.58; O 2.24 -0.65 -0.61; Ga 0.53 1.50 1.91; O -1.16 -0.14 -2.40; O 1.51 -0.07 2.43; O 0.42 2.37 -1.62; O -0.86 -2.76 -0.36; Ga 2.43 -1.08 1.21; O 2.00 2.02 0.71; O -2.92 -0.48 0.19; Ga -1.09 1.69 -2.27; Ga -2.26 -0.28 2.22; O -1.23 -1.83 2.47; O 1.61 -2.72 1.14; O -2.59 1.97 -1.19; Ga -2.77 2.02 0.65", "formation_energy_eV": {"r²SCAN": 0.28, "HSE06": 0.43, "DD-PBE0": -0.08, "HISS": 0.01, "HSE06, relaxed": 0.38}, "of_which_the_images'_correction_in_r²SCAN_eV": 0.11, "the_hole_as_it_relaxed_in_HSE06_directly,_with_that_method's_lengths_and_spins": {"its_anions": [{"atom": "O", "its_metals_(and_how_many_O_each_has)": "Ga at 2.09 Å (5 O), Ga at 2.12 Å (5 O)", "spin": 0.81}], "atoms_with_at_least_0.1_of_the_hole's_spin": [{"atom": "O", "its_metals_(and_how_many_O_each_has)": "Ga at 2.09 Å (5 O), Ga at 2.12 Å (5 O)", "spin": 0.81, "is_the_defect's_own_atom": true}], "from_the_chosen_site_Å": 4.58, "from_the_other_charges'_forms_Å": {"0": 3.7, "−2": 0.4}, "film's_change": {"furthest_move": "O by 0.87 Å", "move_over_0.5_Å": "2 O", "bonds_broken": "1 In–O", "bonds_made": "1 Ga–O"}, "formation_energy_eV": {"HSE06, relaxed": 0.38}}}, {"charge": "−2", "starting_structures": "39", "it_is": "an oxide ion", "its_anions": [{"atom": "O", "its_metals_(and_how_many_O_each_has)": "Ga at 1.86 Å (4 O), Ga at 1.96 Å (6 O), Ga at 1.99 Å (5 O)", "Bader_charge_e": -1.34}], "from_the_chosen_site_Å": 4.8, "film's_change": {"furthest_move": "Ga by 1.10 Å", "move_over_0.5_Å": "1 Ga and 2 O", "bonds_broken": "2 Ga–O", "bonds_made": "1 Ga–O"}, "atoms_within_3.5_Å_xyz": "O 0.00 0.00 0.00; Ga -1.29 -1.18 -0.61; Ga 0.33 1.08 1.61; Ga 1.53 0.77 -1.01; O -1.64 1.00 1.72; O 2.25 -0.99 -0.82; O -1.16 -0.51 -2.34; O 2.01 1.73 0.52; O 1.46 -0.39 2.24; O 0.40 2.05 -1.84; Ga 2.34 -1.39 1.00; Ga -1.15 1.36 -2.37; O -2.98 -0.77 0.08; O -0.95 -2.99 -0.55; Ga -2.40 -0.58 2.24; O -2.63 1.67 -1.28; O -1.32 -2.14 2.29; O 0.10 3.06 1.52; Ga -2.93 1.67 0.56", "its_own_atoms'_wavenumbers_cm⁻¹": [640, 497, 291], "formation_energy_eV": {"r²SCAN": -0.99, "HSE06": -1.17, "DD-PBE0": -2.17, "HISS": -2.0, "HSE06, relaxed": -1.22}, "of_which_the_images'_correction_in_r²SCAN_eV": 0.44, "to_add_for_a_free_energy_eV": {"against": "0.2 bar of O₂", "100 °C": 0.4}}], "between_the_charges'_forms_in_r²SCAN_Å": {"0 and −1": 3.7, "0 and −2": 3.9, "−1 and −2": 0.4}, "levels_from_the_conduction_edge_eV": {"(0/−2)": {"r²SCAN": -1.04, "HSE06": -1.2, "DD-PBE0": -1.68, "HISS": -1.54, "HSE06, relaxed": -1.21}, "(0/−1)": {"r²SCAN": -0.83, "HSE06": -0.81, "DD-PBE0": -1.28, "HISS": -1.07, "HSE06, relaxed": -0.81}, "(−1/−2)": {"r²SCAN": -1.26, "HSE06": -1.59, "DD-PBE0": -2.08, "HISS": -2.01, "HSE06, relaxed": -1.6}}, "those_levels_over_the_valence_edge_eV": {"(0/−2)": {"r²SCAN": 0.63, "HSE06": 1.59, "DD-PBE0": 2.3, "HISS": 2.24, "HSE06, relaxed": 1.64}, "(0/−1)": {"r²SCAN": 0.85, "HSE06": 1.98, "DD-PBE0": 2.7, "HISS": 2.71, "HSE06, relaxed": 2.03}, "(−1/−2)": {"r²SCAN": 0.42, "HSE06": 1.2, "DD-PBE0": 1.9, "HISS": 1.77, "HSE06, relaxed": 1.24}}, "correlation_energy_U,_the_second_electron's_level_less_the_first's_eV": {"r²SCAN": -0.44, "HSE06": -0.78, "DD-PBE0": -0.8, "HISS": -0.94, "HSE06, relaxed": -0.79}, "stablest_of_these_charges_at_the_conduction_edge,_before_any_hop": {"r²SCAN": "−2", "HSE06": "−2", "DD-PBE0": "−2", "HISS": "−2", "HSE06, relaxed": "−2"}, "those_methods_agree_on_it": true, "note_on_the_runs": "A run of rough relaxations has up to four, with the time of all and the steps of the longest.", "run_times": ["rough r²SCAN relaxations of a search, in our DFT code, 37 runs (180 to 181 atoms): 87 to 1,859 s each on 4 vCPUs (AMD EPYC, Intel Xeon).", "relaxations with a learned potential, and not DFT, 2 runs (181 atoms): 6 to 9 s each on one shared H100.", "r²SCAN relaxation and single point, in our DFT code, 4 runs (180 to 181 atoms): 288 to 624 s each on 8 vCPUs (Intel Xeon).", "single points in HSE06, DD-PBE0, HISS, with the search for lower states, in our DFT code, 4 runs (180 to 181 atoms): 39 to 105 s each on one H100.", "HSE06 relaxation and single point, in our DFT code, 5 runs (180 to 181 atoms): 21 to 69 s each on one H100.", "r²SCAN force constants by finite differences, in our DFT code, 3 runs (180 to 181 atoms): 211 to 674 s each on 8 vCPUs (AMD EPYC, AMD EPYC 9755, Intel Xeon).", "the molecule O₂ in each method, in our DFT code (2 atoms): 52 s on one H200.", "single points in r²SCAN, HSE06, DD-PBE0, HISS, with the search for lower states, in our DFT code (180 atoms): 153 s on one H100.", "single points in HSE06, with the search for lower states, in our DFT code (180 atoms): 43 s on one H100."]}